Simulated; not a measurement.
{"formula": "Pt5Cu6Zn", "space_group": "Immm", "property": "plasma frequency and Fermi velocity", "method": {"name": "r²SCAN", "program": "The DFT code and BoltzTraP2 26.3.1", "known_error": "In our tests on 28 metals, its plasma frequencies missed the measured ones by 13% in the median and were mostly too high, most of all in the magnets Fe and FeSn, at 1.7 and 2.6 times the measured."}, "notes": ["BoltzTraP2 interpolated the bands from 12423 irreducible k-points. The sums over the Fermi surface are at 300 K, without spin–orbit coupling. The plasma frequency is Drude's, unscreened. All electrons are taken to have one mean free path λ, which isn't calculated. Correlations that make electrons heavier are left out."], "values": {"plasma_frequency_eV": 5.18, "rms_fermi_velocity_1e5_m_per_s": 6.05, "resistivity_times_mean_free_path_1e-16_ohm_m2": 12.0, "lowest_plasma_frequency_eV": 4.65, "highest_plasma_frequency_eV": 5.98, "resistivity_times_mean_free_path_along_best_axis_1e-16_ohm_m2": 9.25, "resistivity_times_mean_free_path_along_worst_axis_1e-16_ohm_m2": 14.5}, "structure": {"cell": {"a": 3.828, "b": 7.277, "c": 11.475}, "sites": [["Pt", "2a", 0, 0, 0], ["Pt", "4i", 0, 0, 0.3434], ["Pt", "4j", 0.5, 0, 0.1691], ["Cu", "4h", 0, 0.2543, 0.5], ["Cu", "8l", 0, 0.2483, 0.1677], ["Zn", "2d", 0.5, 0, 0.5]], "relaxed_in": "r²SCAN", "starting_structure": "a calculated one from the Alexandria database"}, "ground_state": {"method": "r²SCAN", "program": "dft", "energy_above_hull_meV_per_atom": 31, "magnetic_order": "none"}, "notes_on_the_results": {"notes": ["The plasma frequency is 5.98 eV along a, 4.81 along b and 4.65 along c, with a root mean square of 5.18. On their own k-mesh, these sums have 0.37 states per eV and atom at the Fermi level.", "The resistivity times λ is 9.25 × 10⁻¹⁶ Ω m² along a, 13.6 along b and 14.5 along c, with a harmonic mean of 12.0."]}, "run_times": {"this_property": ["r²SCAN single point with band energies, 32 runs (12 atoms, 300 k-points): from 12 s (bands at 78 k-points) to 58 s (bands at 776 k-points) on 16 vCPUs (AMD EPYC), summing to 20 min.", "BoltzTraP2, band interpolation and Boltzmann transport, 4 runs (12 atoms, 8 bands): from 10 s (78 irreducible k-points) to 22 s (1,513 irreducible k-points) on 4 vCPUs, summing to 66 s.", "BoltzTraP2, band interpolation and Boltzmann transport, 2 runs (12 atoms, 8 bands): 62 s (4,246 irreducible k-points) and 9.6 min (12,423 irreducible k-points) on 32 vCPUs (AMD EPYC).", "Together these used 11 vCPU-hours."]}}